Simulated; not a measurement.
{"formula": "Cd2SeS", "space_group": "I-42d", "property": "surface energy and band edges", "of": {"face": "(0 0 1)", "termination": "half a plane of Cd, with SeS at 1.49 Å beneath it as cut"}, "method": {"name": "r²SCAN+rVV10 on a slab, with HSE06 for the band edges that are marked so", "program": "dft", "known_error": "In our tests on ten faces, ionisation energies were on average 0.4 eV off in HSE06 and 0.8 in r²SCAN, and up to 1.1 and 1.7 too low (MgO), and seven faces' affinities 0.3 and 0.4 eV off on average, and up to 0.9 and 1.2; the surface energy is untested."}, "notes": ["The cut leaves half of one plane on each side, and a face that ends in a whole plane can have very different values.", "The cut breaks 5.6 Cd–S (2.54 Å) and 5.6 Cd–Se (2.64 Å) bonds per nm², for the two new faces together.", "The slab is bare and stoichiometric. A learned potential (PET-OMat) chose its cut and starting positions, from which r²SCAN+rVV10 relaxed it, with its middle held. A reconstruction may have been missed.", "The remaining notes are on the crystal's structure and ground state.", "The gap in r²SCAN+rVV10 is typically 20 to 30% too narrow, by our tests."], "caution": "Some of these results are doubtful; see the notes after them.", "structure": {"cell": {"a": 5.976, "c": 11.94}, "sites": [["Cd", "8d", 0.2646, 0.25, 0.125], ["Se", "4a", 0, 0, 0], ["S", "4b", 0, 0, 0.5]], "relaxed_in": "r²SCAN+rVV10", "starting_structure": "a calculated one from the Alexandria database", "slab": {"atoms": 32, "thickness_A": 23.9, "surface_cell": {"a": 5.98, "b": 5.98, "gamma": 90.0}}}, "values": {"surface_energy_J_per_m2": 0.65, "ionisation_energy_eV": 5.75, "electron_affinity_eV": 4.51, "ionisation_energy_hse06_eV": 6.05, "electron_affinity_hse06_eV": 4.25, "gap_at_face_eV": 1.24, "tensile_surface_stress_averaged_over_directions_N_per_m": 0.0, "outer_atoms_move_out_from_slab_middle_A": {"Cd": -1.25}}, "ground_state": {"method": "r²SCAN+rVV10", "program": "dft", "energy_above_hull_meV_per_atom": 4, "magnetic_order": "none"}, "notes_on_the_results": {"notes": ["Relaxing moves Cd atoms by up to 1.3 Å, so the values are of a face that has rearranged, and may no longer end as it was cut."]}, "run_times": {"this_property": ["The learned potential PET-OMat, first guess at the structure, which DFT may not use (8 atoms): 16 s on 4 vCPUs (Intel Xeon).", "The learned potential PET-OMat, screening and relaxations of candidate slabs, 3 runs (at most 128 atoms): from 46 s (1 face) to 4.0 min (13 faces) on 16 vCPUs, summing to 5.6 min.", "r²SCAN+rVV10 relaxation in a fixed cell, 6 runs (cell with vacuum): from 16 s (24 atoms, 9 k-points, 5 steps) to 55 s (64 atoms, 3 k-points, 5 steps) on 16 vCPUs (Intel Xeon), summing to 3.6 min.", "r²SCAN+rVV10 single point, 6 runs: from 10 s (8 atoms, 80 k-points) to 49 s (24 atoms, 9 k-points, cell with vacuum) on 4 vCPUs, summing to 2.4 min.", "r²SCAN+rVV10 single point, 6 runs (cell with vacuum): from 31 s (40 atoms, 9 k-points) to 66 s (64 atoms, 8 k-points) on 16 vCPUs (Intel Xeon), summing to 4.1 min.", "r²SCAN+rVV10 single point with band energies, 3 runs (cell with vacuum): from 37 s (40 atoms, 9 k-points, bands at 20 k-points) to 3.7 min (64 atoms, 8 k-points, bands at 18 k-points) on 16 vCPUs, summing to 6.0 min.", "r²SCAN+rVV10 single point with band energies, 2 runs (8 atoms, bands at 1 k-point): 6 s (75 k-points) and 7 s (32 k-points) on 4 vCPUs (Intel Xeon).", "HSE06 single point (8 atoms, 75 k-points): 17 s on 16 vCPUs (AMD EPYC).", "HSE06 single point, 3 runs (cell with vacuum): from 35 s (24 atoms, 4 k-points) to 3.2 min (40 atoms, 3 k-points) on 16 vCPUs, summing to 5.5 min.", "Together these used 6.9 vCPU-hours.", "These runs were for 3 cuts of its faces together."]}}